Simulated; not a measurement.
{"conductor": "Al3Sc (L12)", "grain_boundary": "asymmetric 46.8° boundary (1 -12 8)/(14 -3 2) (Σ19)", "series": ["Asymmetric high-angle grain boundaries in Al3Sc (L12)", "The asymmetric 46.8° boundary (1 -12 8)/(14 -3 2) (Σ19) in cubic conductors"], "method_of_the_energies": "Plane-wave PAW DFT in our DFT code, at 0 K, without vibrations or spin–orbit coupling. The periodic cell has 420 atoms, and two boundaries about 15 Å apart, which an inversion makes alike. r²SCAN relaxed its atoms (to 0.015 eV/Å, on a coarser mesh, and without the program's test for saddles) and its third vector. The energies are single points on a mesh of 10 k-points in the whole zone, in a single layer along the normal, with a Gaussian smearing of 0.15 eV extrapolated to none, and with the search for lower electronic states on. Those in PBEsol and RPBE are on r²SCAN's structures, scaled evenly to each method's own bulk volume. The plane waves fade out smoothly around 450 eV in r²SCAN, 450 eV in PBEsol and 450 eV in RPBE. The boundary's energy is the excess over the perfect crystal, on the same k-points in the plane, so that much of their error cancels.", "method_of_the_resistance": "Landauer transmission at zero bias between two semi-infinite perfect crystals, from plane-wave PAW DFT in our DFT code, in r²SCAN, PBEsol and LAK (the meta-GGA of Lebeda, Aschebrock and Kümmel), all on one structure. The junction's potential comes from a slab of 636 atoms, with about 15 Å or more of each crystal, k-points that span 38 Å or more, a Gaussian smearing of 0.1 eV and no search for lower electronic states. Each crystal's potential comes from a bulk run of its own. The plane waves fade out smoothly around 330 eV in r²SCAN, 300 eV in PBEsol and 570 eV in LAK. The conductance per area, G, is averaged over the electrons' energies at 300 K, with the atoms at rest, and is summed over 26 inequivalent k-points in r²SCAN, on a fixed mesh of 8×6. With G₁ and G₂ the perfect crystals' ballistic conductances, the specific resistance is 1/G − (1/G₁ + 1/G₂)/2, a formula that takes the arriving electrons' directions to be randomised. 1 fΩ m² is 10⁻¹⁵ Ω m². The junction is one boundary of the periodic cell, cut midway to the next on each side, and not relaxed again. The program's second, refined self-consistent run was left out.", "structure_found_by": "Learned potentials only proposed the structures. 4 independent searches, and one more from their best, made 8,424 trials on the learned NEP89 and PET-MAD-XS, many with annealing, that varied the grains' slide and the boundary's number of atoms, and exchanged unlike atoms, at the crystal's own composition. The learned PET-MAD ranked the best, and another learned potential annealed the lowest again. r²SCAN relaxed 19 candidates, and this is the lowest that ended soundly, as the relaxation's mesh ranked them. No larger repeat was tried, and the search kept the boundary to a layer about 10 Å thick.", "tests": "These tests began from our usual meshes, which have a single layer of k-points along the normal. We tested one randomly drawn high-angle boundary in each of nine conductors, in r²SCAN. Grains about 1.7 times as thick changed the energy by at most 3%. Outside MoSi2, they changed the resistance by 4% in Cu and by under 2% in the rest. In six, 18 Å of each crystal in place of 11, and a finer sum over k-points, each changed the resistance by under 1%. MoSi2's changed by 7% with a longer slab and by 2% with a finer sum. Searches twice as long, from other seeds, changed the energy by at most 1.9% for eight boundaries in elemental metals and eight in compounds, but two of their resistances by 5 and 9%. For one boundary each in CoAl, RhAl, IrAl, NiSi and NiSi2, 22 Å of each crystal in place of 15 changed the resistance by at most 0.4%, though a crystal's potential had strayed by up to 0.5 eV. On 15 ordered grain boundaries in 11 conductors, 25 Å of each crystal in the slab changed the resistance by at most 0.5%. As a second code, SIESTA with TBtrans repeated 21 of our smaller general boundaries and faults in PBEsol, on the same structures and by the same formula. Of those, 9 had guests, and all were drawn at random. Our DFT code's whole resistance differed from SIESTA's by a median 0.9%, and by at most 19%.", "lab_check": "We found no usable measurement of the resistance of a boundary or fault in such a compound. On elemental metals' clean boundaries this method missed its lab check, as in earlier studies, since real polycrystals resisted up to several times as much. These energies haven't been compared with measurements.", "geometry": {"chosen": "At random, from the boundaries with unlike planes on the two sides that fit a small periodic cell, are turned by over 15° and lie over 10° from a symmetric one, leaving out those near Σ3 to Σ11. It stands for a general boundary, but isn't a draw from a real film's.", "lower grain": {"plane": "(1 -12 8)", "along_x": "[0 -2 -3]"}, "upper grain": {"plane": "(14 -3 2)", "along_x": "[0 -2 -3]"}, "disorientation_deg": 46.8, "that_smallest_equivalent_rotation's_axis_from_the_boundary's_normal_deg": 41, "sigma": 19, "largest_strain_of_either_grain_in_the_plane_percent": 0.0, "r²SCAN_lattice_constants_A": [4.087, 4.087, 4.087]}, "energy_J_m2": {"r²SCAN": 1.04, "PBEsol": 1.0, "RPBE": 0.87}, "resistance": {"r²SCAN": {"specific_resistance_fOhm_m2": 1.71, "conductance_per_fOhm_m2": 0.2903, "perfect_crystal's_ballistic_conductance_per_fOhm_m2": {"lower grain": 0.575, "upper grain": 0.58}, "percent_of_channels_reflected": {"lower grain": 49.5, "upper grain": 49.9}, "percent_that_must_reflect_for_want_of_a_channel_at_the_same_wavevector_of_this_cell": {"lower grain": 3.0, "upper grain": 4.0}, "change_in_the_resistance_on_every_other_k_point_percent": 0.1}, "PBEsol": {"specific_resistance_fOhm_m2": 1.69, "conductance_per_fOhm_m2": 0.2926, "perfect_crystal's_ballistic_conductance_per_fOhm_m2": {"lower grain": 0.577, "upper grain": 0.582}, "percent_of_channels_reflected": {"lower grain": 49.3, "upper grain": 49.7}, "percent_that_must_reflect_for_want_of_a_channel_at_the_same_wavevector_of_this_cell": {"lower grain": 3.0, "upper grain": 4.0}, "change_in_the_resistance_on_every_other_k_point_percent": -0.1}, "LAK": {"specific_resistance_fOhm_m2": 1.73, "conductance_per_fOhm_m2": 0.2887, "perfect_crystal's_ballistic_conductance_per_fOhm_m2": {"lower grain": 0.574, "upper grain": 0.579}, "percent_of_channels_reflected": {"lower grain": 49.7, "upper grain": 50.1}, "percent_that_must_reflect_for_want_of_a_channel_at_the_same_wavevector_of_this_cell": {"lower grain": 3.0, "upper grain": 4.0}, "change_in_the_resistance_on_every_other_k_point_percent": -0.2}}, "its_range_across_methods_as_percent_of_their_mean": 2.2, "resistivity_that_one_such_boundary_across_a_line_every_10_nm_would_add_uOhm_cm": {"r²SCAN": 17.1, "PBEsol": 16.9, "LAK": 17.3}, "resistance_over_that_of_a_wall_that_scatters_every_electron_at_random": {"r²SCAN": 0.99, "PBEsol": 0.98, "LAK": 1.0}, "copper_by_the_same_methods": {"of": "the same boundary", "specific_resistance_fOhm_m2": {"r²SCAN": 0.124, "PBEsol": 0.124, "LAK": 0.128}, "this_one's_over_that": {"r²SCAN": 14, "PBEsol": 14, "LAK": 14}}, "another_form_of_this_boundary": {"about": "In r²SCAN, the highest form on which one of the searches ended, as the relaxation's mesh ranked them.", "energy_J_m2": 1.05, "specific_resistance_fOhm_m2": 1.68}, "the_boundary": {"about": "In r²SCAN, against the perfect crystal with as many atoms. An atom is disturbed if its dozen or so nearest neighbours lie, as a root mean square, over 0.29 Å from their places on either side, where one of the wrong element counts as missing.", "repeat's_area_A2": 241.4, "excess_volume_A3_per_A2": 0.33, "disturbed_atoms_per_nm2": 27.8, "thickness_of_their_layer_A": 5.9, "change_in_pairs_within_3.49_A_per_nm2": {"Al–Al": -4.6, "Al–Sc": -7.0, "Sc–Sc": 2.1}, "shortest_distances_A": {"Al–Al": {"here": 2.53, "in_the_bulk": 2.89}, "Al–Sc": {"here": 2.64, "in_the_bulk": 2.89}, "Sc–Sc": {"here": 3.11, "in_the_bulk": 4.09}}, "roomiest_hole's_distance_to_its_atoms_A": {"here": 2.43, "in_the_bulk": 2.04}}, "structure": {"repeat_in_the_plane_A": [[14.7345, 0.0, 0.0], [-5.6671, 16.3857, 0.0]], "lower_crystal": {"fills_the_heights_below_A": -0.071, "vectors_A": [[-14.7345, 0.0, 0.0], [5.6671, -16.3857, 0.0], [0.0, 4.0768, 0.2827]], "atoms_A": [["Sc", 1.7, -1.96, -1.272], ["Al", -1.133, -1.921, -1.837], ["Al", 0.0, 0.0, 0.0], ["Al", 0.567, 0.196, -2.827]]}, "atoms_between_A": [["Al", 0.0, 0.0, 0.0], ["Al", -2.834, 8.193, 0.0], ["Al", 4.527, 10.231, 0.076], ["Sc", 7.381, 2.035, 0.142], ["Al", -2.857, 12.259, 0.242], ["Al", 4.532, 14.303, 0.354], ["Al", 0.027, 4.095, 0.403], ["Sc", 7.389, 6.128, 0.419], ["Al", -2.845, 16.348, 0.597], ["Al", -0.007, 8.148, 0.597], ["Sc", 7.359, 10.184, 0.613], ["Al", 10.224, 1.991, 0.689], ["Al", -0.024, 12.236, 0.855], ["Sc", 7.366, 14.25, 0.892], ["Al", 2.847, 4.047, 0.967], ["Al", 10.231, 6.082, 0.979], ["Al", -0.009, 16.3, 1.159], ["Al", 2.827, 8.102, 1.174], ["Al", 10.186, 10.152, 1.223], ["Sc", 13.057, 1.988, 1.317], ["Al", 2.813, 12.194, 1.371], ["Al", 5.679, 4.0, 1.461], ["Al", -4.551, 14.219, 1.489], ["Sc", -1.682, 6.038, 1.641], ["Al", 2.834, 16.254, 1.672], ["Al", 5.666, 8.072, 1.693], ["Sc", -1.714, 10.115, 1.848], ["Al", 5.65, 12.14, 1.886], ["Al", 8.537, 3.953, 1.939], ["Al", 1.139, 1.951, 1.972], ["Sc", -1.732, 14.194, 2.122], ["Al", 5.683, 16.228, 2.202], ["Al", 8.495, 8.054, 2.244], ["Al", 1.153, 5.993, 2.29], ["Al", 1.114, 10.09, 2.4], ["Al", 8.48, 12.08, 2.432], ["Sc", 3.965, 1.863, 2.502], ["Al", 11.361, 3.92, 2.598], ["Al", 1.108, 14.133, 2.706], ["Al", 8.5, 16.215, 2.809], ["Sc", 3.986, 5.97, 2.818], ["Al", 11.339, 8.015, 2.847], ["Sc", 3.943, 10.034, 2.894], ["Al", 6.824, 1.827, 2.919], ["Al", -3.435, 12.071, 3.063], ["Sc", 3.964, 14.1, 3.195], ["Al", 6.815, 5.944, 3.258], ["Al", -0.528, 3.914, 3.302], ["Al", -3.423, 16.143, 3.419], ["Al", -0.531, 7.965, 3.434], ["Al", 6.771, 9.973, 3.48], ["Sc", 9.653, 1.77, 3.504], ["Al", 6.777, 14.085, 3.659], ["Al", -0.61, 12.084, 3.696], ["Sc", 9.648, 5.884, 3.739], ["Al", 2.323, 3.881, 3.918], ["Al", -0.575, 16.043, 4.001], ["Sc", 9.577, 9.965, 4.105], ["Al", 2.267, 7.938, 4.117], ["Al", 12.481, 1.785, 4.134], ["Al", 2.235, 12.031, 4.207], ["Sc", 9.559, 13.974, 4.247], ["Al", 5.144, 3.776, 4.3], ["Al", 2.275, 15.975, 4.479], ["Al", 5.141, 7.934, 4.556], ["Al", 12.446, 5.804, 4.577], ["Al", 7.963, 3.77, 4.654], ["Al", -2.363, 9.985, 4.671], ["Al", 5.01, 11.942, 4.676], ["Sc", 0.598, 1.788, 4.922], ["Al", 5.12, 15.99, 4.992], ["Al", -2.326, 13.972, 5.005], ["Al", 7.894, 7.873, 5.138], ["Al", 7.835, 11.914, 5.179], ["Sc", 0.523, 9.984, 5.181], ["Sc", 0.605, 5.837, 5.282], ["Al", 3.536, 1.574, 5.397], ["Al", 10.704, 3.76, 5.531], ["Al", 7.888, 15.945, 5.56], ["Al", 10.699, 7.739, 5.632], ["Sc", 6.419, 1.525, 5.656], ["Al", 3.422, 9.841, 5.657], ["Sc", 0.52, 13.957, 5.716], ["Al", 3.45, 6.062, 5.884], ["Al", -4.022, 11.936, 5.907], ["Al", -1.298, 7.919, 5.987], ["Sc", 6.275, 5.724, 6.077], ["Al", -4.14, 15.725, 6.08], ["Al", 3.359, 13.893, 6.152], ["Al", 9.151, 1.334, 6.295], ["Al", -1.261, 3.837, 6.35], ["Sc", 6.158, 13.79, 6.358], ["Sc", 6.151, 10.026, 6.412], ["Al", 9.104, 5.64, 6.53], ["Al", -1.337, 11.897, 6.584], ["Al", 2.258, 3.743, 6.788], ["Sc", 11.801, 1.501, 6.889], ["Al", 8.944, 13.648, 7.05], ["Al", 1.935, 11.555, 7.068], ["Al", 4.999, 3.272, 7.127], ["Al", 8.778, 10.229, 7.137], ["Al", 7.864, 3.313, 7.243], ["Sc", -3.256, 9.714, 7.494], ["Al", -0.402, 1.357, 7.635], ["Al", 4.85, 0.32, 7.697], ["Sc", 2.021, 8.556, 7.726], ["Al", 1.882, 16.069, 7.73], ["Al", 4.854, 7.965, 7.766], ["Al", 2.204, 1.152, 7.783], ["Al", -0.561, 9.467, 7.922], ["Al", 4.678, 15.706, 8.008], ["Sc", 7.784, 7.633, 8.117], ["Al", 7.453, 15.408, 8.262], ["Sc", -1.313, 6.427, 8.328], ["Al", 10.613, 7.053, 8.342], ["Al", -1.215, 14.078, 8.403], ["Al", 1.441, 5.893, 8.46], ["Al", -3.971, 14.823, 8.506], ["Al", 4.343, 13.038, 8.632], ["Al", 1.484, 13.58, 8.652], ["Al", 7.122, 12.38, 8.708], ["Sc", 4.238, 5.378, 8.709], ["Sc", 10.016, 4.25, 8.887], ["Al", 10.129, 11.96, 8.904], ["Al", 7.086, 4.986, 8.981], ["Al", 12.814, 3.648, 9.075], ["Al", -1.788, 11.461, 9.27], ["Sc", 0.92, 3.216, 9.287], ["Al", 3.788, 10.309, 9.321], ["Al", 9.438, 1.483, 9.425], ["Sc", 6.558, 2.084, 9.446], ["Al", 6.583, 9.757, 9.467], ["Al", 3.746, 2.67, 9.471], ["Al", 1.018, 10.871, 9.488], ["Al", 9.518, 9.214, 9.715], ["Sc", 12.272, 0.982, 9.916], ["Al", -2.397, 8.627, 9.957], ["Al", 0.437, 0.452, 10.034], ["Al", 0.411, 8.073, 10.076], ["Sc", -2.371, 16.311, 10.149], ["Al", 3.2, 7.562, 10.154], ["Al", 0.383, 15.716, 10.209], ["Al", 5.996, 7.047, 10.343], ["Sc", 3.16, 15.196, 10.397], ["Al", 5.985, 14.614, 10.475], ["Al", 8.898, 6.448, 10.494], ["Sc", 8.858, 14.093, 10.56], ["Al", 11.719, 5.85, 10.603], ["Al", -0.207, 5.339, 10.76], ["Al", -2.981, 13.555, 10.768], ["Al", 2.617, 4.806, 10.949], ["Sc", -0.16, 13.004, 11.008], ["Al", 2.674, 12.443, 11.052], ["Al", 5.466, 4.267, 11.093], ["Sc", 5.481, 11.879, 11.137], ["Al", 8.311, 3.68, 11.19], ["Al", 8.314, 11.352, 11.208], ["Al", 11.105, 3.136, 11.334], ["Sc", -3.581, 10.823, 11.437], ["Al", -0.766, 2.618, 11.515], ["Al", -0.729, 10.242, 11.642], ["Al", 2.072, 2.053, 11.681], ["Sc", 2.115, 9.692, 11.793], ["Al", 4.936, 1.522, 11.799], ["Al", 4.918, 9.167, 11.86], ["Al", 7.734, 0.965, 11.9], ["Sc", 7.753, 8.625, 11.977], ["Al", 10.538, 0.401, 12.059], ["Al", 10.587, 8.054, 12.165], ["Al", 7.745, 16.221, 12.229], ["Sc", -1.319, 7.49, 12.328], ["Al", -4.146, 15.676, 12.362], ["Al", 1.51, 6.954, 12.484], ["Al", -1.298, 15.155, 12.511], ["Sc", 4.33, 6.428, 12.607], ["Al", 1.518, 14.608, 12.651], ["Al", 7.175, 5.866, 12.735], ["Al", 4.347, 14.039, 12.757], ["Al", 7.178, 13.496, 12.855], ["Sc", 10.007, 5.299, 12.896], ["Al", 10.002, 12.955, 13.001], ["Al", 12.833, 4.745, 13.042], ["Sc", 0.941, 4.212, 13.193], ["Al", -1.888, 12.402, 13.197], ["Al", 3.783, 3.672, 13.348], ["Al", 0.967, 11.85, 13.353], ["Al", 3.8, 11.305, 13.457], ["Sc", 6.62, 3.119, 13.483], ["Al", 6.621, 10.76, 13.563], ["Al", 9.436, 2.559, 13.624], ["Al", 9.444, 10.213, 13.706], ["Sc", 12.263, 2.003, 13.749], ["Al", -2.454, 9.659, 13.878], ["Al", 0.375, 1.455, 13.905], ["Al", 0.384, 9.111, 14.037], ["Sc", 3.22, 0.922, 14.058], ["Al", 3.231, 8.568, 14.174], ["Al", 6.06, 0.376, 14.203], ["Al", 6.052, 8.024, 14.292], ["Sc", 3.213, 16.2, 14.344], ["Al", 8.876, 7.469, 14.43], ["Al", 6.037, 15.651, 14.471], ["Al", 11.702, 6.915, 14.583], ["Sc", 8.87, 15.1, 14.606], ["Al", -0.188, 6.366, 14.735], ["Al", -3.021, 14.56, 14.745], ["Al", 2.655, 5.829, 14.888], ["Sc", -0.179, 14.013, 14.906], ["Al", 5.487, 5.283, 15.024], ["Al", 2.653, 13.465, 15.057], ["Al", 8.314, 4.721, 15.168], ["Sc", 5.481, 12.914, 15.168]], "upper_crystal": {"fills_the_heights_above_A": 15.238, "vectors_A": [[-14.7345, 0.0, 0.0], [5.6671, -16.3857, 0.0], [5.6671, -1.0976, 0.2827]], "atoms_A": [["Sc", 10.015, 5.309, 12.906], ["Al", 7.181, 5.858, 12.765], ["Al", 8.314, 4.721, 15.168], ["Al", 8.881, 7.465, 14.461]]}}, "run_times": ["r²SCAN relaxation of the bulk, in our DFT code (4 atoms): 6 s on 16 vCPUs (AMD EPYC).", "search for the boundary's low forms, on the learned potentials NEP89, PET-MAD-XS and PET-MAD, 5 runs: 10,890 to 11,075 s each on 32 vCPUs (AMD EPYC).", "anneals by molecular dynamics, and relaxations with a learned potential, and not DFT, 3 runs (420 to 448 atoms): 682 to 1,029 s each on one shared H100.", "r²SCAN relaxation of a form of the boundary, in our DFT code, 19 runs (420 to 436 atoms): 155 to 914 s each on 32 vCPUs (AMD EPYC, AMD EPYC 9755, Intel Xeon).", "r²SCAN single points of the grains' perfect crystals, in our DFT code, 2 runs (4 atoms): 14 to 90 s each on 16 vCPUs (AMD EPYC 9755, Intel Xeon Platinum 8375C).", "r²SCAN single point of the bicrystal, in our DFT code, 2 runs (420 to 436 atoms): 2,435 to 3,195 s each on 32 vCPUs (AMD EPYC 9755).", "PBEsol relaxation of the bulk, in our DFT code (4 atoms): 6 s on 16 vCPUs (AMD EPYC).", "PBEsol single point of the bicrystal, in our DFT code (420 atoms): 714 s on 32 vCPUs (AMD EPYC 9755).", "PBEsol single points of the grains' perfect crystals, in our DFT code (4 atoms): 51 s on 16 vCPUs (AMD EPYC 9755).", "RPBE relaxation of the bulk, in our DFT code (4 atoms): 6 s on 16 vCPUs (AMD EPYC).", "RPBE single point of the bicrystal, in our DFT code (420 atoms): 1,206 s on 32 vCPUs (Intel Xeon).", "RPBE single points of the grains' perfect crystals, in our DFT code (4 atoms): 66 s on 16 vCPUs (Intel Xeon Platinum 8488C).", "r²SCAN transmission in our DFT code, 2 runs (636 to 644 atoms): 541 to 561 s each on one H100.", "PBEsol transmission in our DFT code (636 atoms): 485 s on one H100.", "LAK transmission in our DFT code (636 atoms): 1,591 s on one H100."]}